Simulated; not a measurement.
{"fragment": "Al(MeCp)I2", "formula": "AlC6H7I2", "abbreviations": {"MeCp": "methylcyclopentadienyl, C6H7"}, "face": "Al₃Sc(111)", "about": "Part of a network of reactions for the thermal atomic layer deposition of Al3Sc on itself. The slab was cut from the crystal at rev-vdW-DF2's lattice (a = 4.094 Å), and is 7.3 Å thick, with its lowest 50% of atoms held and Al and Sc outermost. In rev-vdW-DF2 it had the lowest surface energy of 9 endings of 5 low-index faces that aren't polar, each in its smallest cell, at chemical potentials midway between those of the film's equilibria with its two neighbouring solids. In rev-vdW-DF2's tests of this slab with Cl, CO and an adatom, a finer k-mesh than the energies' moved an energy of adsorption by up to 0.03 eV (2.3%), a wider cell (where the site was the same) by 0.04 eV (2.8%), and more held layers by 0.11 eV (7.6%), where the percentages are of those energies' mean size.", "method": "Plane-wave PAW DFT. rev-vdW-DF2 made the structures and vibrations, from starts that learned potentials proposed, and r²SCAN+rVV10, optB88-vdW and RPBE are single points on those structures. optB88-vdW is close kin to rev-vdW-DF2, so their agreement shows little, and RPBE has no dispersion, so it binds large fragments too weakly. A star marks what is adsorbed. Each fragment is alone in its cell on a clean face, where a film that grows is crowded and rough. Energies are electronic, with no zero-point energy unless they say so. The slab is Al48Sc16, with its lowest 32 atoms held, in a cell of 1.16 nm² by 25 Å, with a dipole correction. Its k-mesh is 2×2 shifted for structures and 3×3 shifted for energies, which are extrapolated from a Gaussian smearing of 0.2 eV. Each energy had a search for lower electronic states. rev-vdW-DF2's also tested for a magnet, and the other methods have spin only where it found one. Free molecules and solids were relaxed in rev-vdW-DF2 too, in cells and meshes of their own, and each method has one cutoff for them and the slab. Atoms count as bonded within 1.22 times the sum of their covalent radii plus 0.1 Å, and hollows of different stacking aren't told apart. Wavenumbers are with the slab held still, so by the reduced mass the stretch of a bond to one of its atoms is too low, by up to about half where that atom is much the lighter.", "search": "The learned potential PET-MAD relaxed 112 starts, which were made by docking it at random sites. It then tried 96 changes to the lowest. Another learned potential relaxed 144 more starts. DFT relaxed 5 of the proposed structures.", "known_errors": ["Against 9 binding energies of H, O and small molecules on Ru, Rh and Ir, derived from measurements, the mean absolute error was 0.33 eV (29% of the mean size) in rev-vdW-DF2, 0.49 (43%) in r²SCAN+rVV10, 0.33 (29%) in optB88-vdW and 0.29 (25%) in RPBE. In rev-vdW-DF2, all of them were too strong. RPBE's error is mostly that of NH₃ and two alkanes, which it binds too weakly or not at all. In rev-vdW-DF2, 7 differences between them of over 0.2 eV (0.61 on average) were 25% off, and 100% had the right sign. So rev-vdW-DF2 missed our pass mark (0.2 eV and 25%, with differences under 50% off and 85% right in sign). Trends between faces are barely tested. No measured case had a halogen, a precursor or a large ligand, or was on Mo or a compound.", "In all 26 whole reactions that were checked against tabulated enthalpies (of metal halides, carbonyls and RuO₄), all four methods put the way from the gaseous precursor to the film too far uphill, by a mean 1.6 to 1.9 eV a molecule (47% to 57% of the mean size). Their spread doesn't show this error, and how it's shared among the steps is unknown.", "A random 75 early fragments were searched again, about three times as hard and from another seed. In rev-vdW-DF2 that found a state over 0.1 eV lower (3% of a mean formation energy) in 6 of them, by at most 0.8 eV. The larger ones among them had had about 50 to 65 starts on PET-MAD, where later ones have 112."], "first_starts_that_became_something_else_on_PET-MAD": {"Al(MeCp)* + 2 I*": 51, "Al(MeCp)I* + I*": 22}, "adsorption_energy_eV": {"reaction": "Al(MeCp)I2(g) → Al(MeCp)I2*", "rev-vdW-DF2": -2.48, "r²SCAN+rVV10": -2.4, "optB88-vdW": -2.58, "RPBE": -0.81, "range": "1.77 eV, 86% of their mean size (0.18 eV without RPBE)", "signs": "agree"}, "formation_energy_eV": {"reaction": "Al(solid) + 6 CH4(g) + 2 HI(g) → Al(MeCp)I2* + 9.5 H2(g)", "rev-vdW-DF2": 1.84, "r²SCAN+rVV10": 2.57, "optB88-vdW": 1.55, "RPBE": 4.46, "range": "2.91 eV, 112% of their mean size (1.02 eV without RPBE)", "signs": "agree"}, "desorption": {"about": "Whole, by detailed balance with an ideal gas, assuming that every collision sticks with no barrier, on 15 sites a nm². It may react sooner. The adsorbate's atoms vibrate harmonically on a rigid slab, with imaginary modes and those under 50 cm⁻¹ raised to that, which understates the entropy of what is loosely bound.", "°C": [200, 300, 400], "rev-vdW-DF2_zero_point_change_on_adsorbing_eV": -0.04, "free_energy_of_adsorption_at_10_Pa_eV": {"rev-vdW-DF2": [-1.13, -0.85, -0.58], "r²SCAN+rVV10": [-1.05, -0.77, -0.5], "optB88-vdW": [-1.22, -0.95, -0.67], "RPBE": [0.54, 0.82, 1.09]}, "log10_rate_constant_per_s": {"rev-vdW-DF2": [-8.4, -3.9, -0.8], "r²SCAN+rVV10": [-7.5, -3.2, -0.2], "optB88-vdW": [-9.4, -4.7, -1.5], "RPBE": [9.4, 10.8, 11.7], "range": [18.8, 15.5, 13.2], "range_without_RPBE": [1.9, 1.5, 1.3]}}, "in_rev-vdW-DF2": {"bonded": "Al to 2 Al and 1 Sc; C to 1 Sc; I to 1 Sc (×2)", "bonds_to_the_slab_Å": {"Al1–Al(s)": [2.58, 2.99], "Al1–Sc(s)": [3.19], "C11–Sc(s)": [2.65], "I15–Sc(s)": [3.05], "I16–Sc(s)": [3.1]}, "own_bonds_Å": {"C2–C6": 1.49, "Al1–C7": 2.09, "C6–C7": 1.47, "C7–C9": 1.47, "C9–C11": 1.38, "C6–C13": 1.39, "C11–C13": 1.45, "Al1–I15": 2.67, "Al1–I16": 2.78}, "bader_charge_e": -1.02, "bader_charges_e": {"Al1": 1.09, "C2": 0.03, "C6": -0.03, "C7": -0.53, "C9": -0.09, "C11": -0.19, "C13": -0.1, "I15": -0.7, "I16": -0.67}, "work_function_eV": {"clean": 4.43, "with_it": 4.24}, "d_band_centre_of_the_bonded_atoms_when_clean_eV": 1.95, "largest_move_of_a_slab_atom_Å": 0.22, "wavenumbers_cm-1": "29 29 41 52 60 67 74 78 99 105 120 147 161 221 256 269 338 380 579 614 638 730 747 800 819 867 907 955 982 1006 1019 1070 1161 1205 1286 1347 1365 1416 1421 1435 1496 2909 2970 3003 3011 3012 3088 3128", "poses_and_their_eV_above_it_on_the_structures_mesh": [["Al to 2 Al and 1 Sc; C to 1 Sc; I to 1 Sc (×2)", 0.0], ["Al to 2 Al and 1 Sc; C to 1 Sc; I to 1 Al and 1 Sc; I to 1 Sc", 0.05], ["Al to 3 Al and 1 Sc; C to 1 Sc; I to 1 Sc (×2)", 0.08], ["Al to 2 Al and 1 Sc; C to 1 Sc; I to 1 Sc (×2)", 0.08]], "structure_Å": "Al1 0.00 0.00 2.11; C2 -2.51 2.01 3.82; H3 -3.16 2.90 3.84; H4 -2.97 1.28 3.14; H5 -2.52 1.56 4.83; C6 -1.13 2.39 3.40; C7 0.07 1.55 3.51; H8 0.21 0.92 4.40; C9 1.19 2.39 3.06; H10 2.24 2.11 3.10; C11 0.68 3.60 2.63; H12 1.28 4.47 2.35; C13 -0.75 3.60 2.83; H14 -1.41 4.45 2.68; I15 -1.79 -1.76 3.04; I16 2.49 -1.10 2.69; Sc(s) -1.87 -1.50 0.00; Al(s) 0.96 -1.61 -0.22; Al(s) -0.47 1.05 -0.20; Sc(s) 0.99 3.52 0.00; Sc(s) 3.85 -1.48 -0.07"}, "run_times": ["a search for a fragment's poses with the learned potential PET-MAD (80 atoms): 1,141 s on 16 vCPUs (AMD EPYC).", "relaxations with a learned potential, and not DFT (80 atoms): 41 s on one shared H100.", "rev-vdW-DF2 relaxation of a slab, 6 runs (64 to 80 atoms): 17 to 241 s each on 16 vCPUs (AMD EPYC).", "rev-vdW-DF2 single point on a slab, with a search for lower electronic states, 4 runs (64 to 80 atoms): 14 to 292 s each on 16 vCPUs (AMD EPYC).", "r²SCAN+rVV10 single point on a slab, with a search for lower electronic states, 2 runs (64 to 80 atoms): 59 to 125 s each on 16 vCPUs (AMD EPYC).", "optB88-vdW single point on a slab, with a search for lower electronic states, 2 runs (64 to 80 atoms): 23 to 51 s each on 16 vCPUs (AMD EPYC).", "RPBE single point on a slab, with a search for lower electronic states, 2 runs (64 to 80 atoms): 12 to 50 s each on 16 vCPUs (AMD EPYC, Intel Xeon).", "rev-vdW-DF2 force constants of an adsorbate by finite differences in the DFT code, 3 runs (80 atoms): 437 to 533 s each on 16 vCPUs (AMD EPYC)."]}